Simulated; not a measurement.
{"material": "amorphous Ti₄₆Nb₃₂Ta₂₂ oxide", "nominal_atomic_percent": {"Nb": 9.79, "O": 69.42, "Ta": 6.73, "Ti": 14.07}, "how_its_cells_were_made": "The learned potential PET-MAD-S 1.6 cooled 6 melts of about 99 atoms (starting temperature 3300 to 3900 K) at 72 to 85 K/ps, with its pressure corrected to DFT's, to 45% of their starting temperature, and then to 300 K in a few ps. VASP, in r²SCAN+rVV10 without spin, then relaxed each glass's atoms and volume at 0 K. Springs kept the hot anions from pairing. So fast a quench leaves more disorder than a real glass has, and the composition may really crystallise or unmix.", "cell": "Number 1 of 6. One cell's values scatter about the glass's.", "atoms_in_the_cell": {"Nb": 9, "O": 68, "Ta": 7, "Ti": 14}, "structure": {"method": "A learned potential's quench, last relaxed in r²SCAN+rVV10 by our DFT code.", "cubic_cell_side_angstrom": 11.169, "positions_angstrom": {"Nb": [[9.87, 2.59, 10.97], [8.33, 0.32, 6.29], [5.38, 5.38, 8.42], [7.98, 5.46, 4.88], [1.97, 5.19, 6.81], [10.33, 9.16, 10.88], [3.46, 7.33, 3.56], [2.82, 4.59, 2.18], [1.84, 10.48, 4.99]], "O": [[7.71, 6.29, 2.9], [0.42, 2.32, 10.15], [10.89, 8.27, 3.83], [8.72, 0.25, 2.73], [8.84, 2.89, 1.48], [8.55, 4.11, 3.52], [4.48, 5.24, 10.24], [1.01, 6.22, 5.67], [4.36, 5.69, 2.91], [1.89, 6.09, 3.25], [5.55, 3.77, 7.54], [10.89, 1.33, 1.11], [6.74, 4.44, 1.43], [6.85, 5.13, 9.75], [1.12, 5.92, 8.62], [9.84, 4.43, 11.11], [9.19, 6.55, 8.74], [3.07, 4.06, 5.76], [3.51, 5.77, 8.01], [4.35, 3.72, 1.25], [0.55, 10.83, 3.49], [1.45, 9.8, 0.1], [3.81, 6.78, 5.48], [6.83, 10.56, 5.88], [4.78, 9.17, 6.75], [3.58, 0.03, 5.45], [0.89, 3.72, 7.2], [8.62, 8.78, 10.45], [3.94, 3.08, 3.57], [5.86, 2.48, 10.3], [8.55, 1.98, 9.91], [2.76, 7.41, 10.21], [0.14, 1.18, 7.79], [6.6, 8.66, 1.48], [7.52, 1.73, 7.51], [2.35, 0.84, 9.59], [2.21, 5.17, 0.56], [4.53, 9.62, 10.95], [10.39, 2.14, 3.64], [6.03, 6.72, 7.39], [10.4, 5.7, 2.46], [5.32, 1.77, 5.73], [5.17, 8.24, 3.93], [2.45, 3.76, 9.34], [2.91, 1.89, 7.13], [1.42, 3.4, 2.62], [6.54, 2.18, 2.86], [9.71, 6.09, 5.0], [10.17, 9.59, 1.51], [0.93, 10.16, 6.52], [3.25, 8.11, 1.84], [1.91, 1.43, 4.47], [6.98, 7.07, 5.12], [6.31, 7.8, 9.88], [8.06, 1.93, 5.13], [9.12, 10.63, 7.78], [8.25, 8.95, 3.69], [10.98, 7.36, 10.85], [10.74, 10.94, 10.04], [2.42, 8.85, 4.37], [2.16, 0.98, 1.46], [8.33, 6.42, 0.49], [11.04, 8.79, 8.75], [7.97, 4.44, 6.48], [6.23, 4.2, 4.68], [5.43, 0.38, 8.25], [9.64, 10.8, 5.14], [6.95, 10.95, 10.41]], "Ta": [[1.63, 2.34, 8.42], [0.79, 1.62, 2.83], [1.24, 0.57, 11.06], [3.52, 2.24, 5.31], [8.45, 2.01, 3.2], [9.84, 9.87, 3.4], [8.84, 5.0, 1.67]], "Ti": [[5.12, 10.96, 6.63], [5.63, 3.71, 2.96], [6.78, 3.06, 6.31], [0.02, 6.52, 3.97], [6.9, 7.92, 3.11], [7.85, 6.78, 9.99], [3.01, 8.75, 0.16], [2.62, 5.56, 9.91], [6.33, 9.28, 10.95], [10.9, 10.64, 8.08], [6.77, 1.21, 9.37], [5.68, 4.06, 11.14], [5.3, 7.67, 5.9], [10.9, 7.01, 9.07]]}}, "density": {"method": "The volume that VASP's r²SCAN+rVV10 gave after the learned potential's quench.", "known_error": "It was 4% from the measured density (root mean square) in 45 oxide glasses and dense films.", "g_per_cm3": 4.6}, "thermal_conductivity": {"method": "Calculated by the harmonic theory of Allen and Feldman, in r²SCAN+rVV10 without spin, by our plane-wave PAW DFT code. That relaxed the cell's atoms again at its volume, to 0.003 eV/Å, and found its force constants by perturbation theory, at 500 eV and Γ. They were interpolated to 4×4×4 wavevectors, with the long-ranged forces of the Born charges. A mode's diffusivity sums its couplings to the others by the heat flux, and we gave that sum's delta function a Gaussian's standard deviation of 1.2 meV, which is four spacings of the lower half of the modes. The modes have Bose–Einstein statistics, and the structure is frozen at every temperature. Anharmonicity, the long free paths of sound waves, any electrons' heat and a film's interfaces are left out.", "known_error": "It usually reads low, and it failed its check on films. For about 55 bulk oxide glasses at room temperature, it gave a median 0.8 of the measured value, and 0.65 to 1.1 for eight in ten. About a quarter of those were measured as diffusivities, which we multiplied by our own heat capacities. For 19 oxide and nitride films the median was 0.8 too, but that range was 0.5 to 1.6, and it predicted the changes between one laboratory's films no better than assuming none. In–Zn and In–Ga–Zn oxides read 0.45 to 0.75, and no oxide of Hf or Zr could be checked. Other temperatures are nearly unchecked, and the cold values can be much lower still, as Si₃N₄'s was at 100 K.", "at_300_k_w_per_m_k": 0.755, "along_x_y_and_z_at_300_k_w_per_m_k": [0.746, 0.775, 0.743], "by_temperature_w_per_m_k": {"100 K": 0.37, "150 K": 0.517, "200 K": 0.622, "250 K": 0.698, "300 K": 0.755, "400 K": 0.829, "500 K": 0.872, "600 K": 0.899}}, "dielectric_response": {"method": "Perturbation theory in r²SCAN+rVV10 by our DFT code, on a shifted 2×2×2 mesh, with the ions' part from the harmonic modes at Γ. One soft mode can dominate that part in a cell.", "known_error": "These weren't themselves checked against measurements. In 356 oxide cells both constants were a median 2% above those of a method in VASP, whose static constant erred by about 25% against measured oxides. That one was 1.6 to 1.8 times too high for five of nine films with much La or Zr, and only 0.4 to 0.6 of the four highest measured constants, those of Nb₂O₅, SrTa₂O₆, LaLuO₃ and a bismuth borate.", "electronic_dielectric_constant": 4.46, "static_dielectric_constant": 20.6, "mean_born_charges_e": {"Nb": 5.96, "O": -2.57, "Ta": 6.72, "Ti": 5.27}}, "run_times": ["r²SCAN+rVV10 relaxation, perturbation theory with a field and Allen–Feldman sums in our DFT code (98 atoms): 597 s on 16 vCPUs (AMD EPYC)."]}